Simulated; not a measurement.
{"step": "cyclo[C(CH2CH3)(SiCl3)CHCHCHCH]* → (EtCp)* + SiCl3*", "abbreviations": {"EtCp": "ethylcyclopentadienyl, C7H9"}, "face": "δ-Ni₂Si(100)", "about": "Part of a network of reactions for the thermal atomic layer deposition of Ni2Si on itself. The slab was cut from the crystal at rev-vdW-DF2's lattice (a = 5.016, b = 3.715, c = 7.040 Å), and is 6.9 Å thick, with its lowest 44% of atoms held and Ni outermost. In rev-vdW-DF2 it had the lowest surface energy, by only 1 to 3%, of 57 endings of 9 low-index faces that aren't polar, each in its smallest cell, at chemical potentials midway between those of the film's equilibria with its two neighbouring solids. In rev-vdW-DF2's tests of this slab with Cl, CO and an adatom, a finer k-mesh than the energies' moved an energy of adsorption by up to 0.007 eV (0.5%), a wider cell (where the site was the same) by 0.009 eV (0.7%), and more held layers by 0.07 eV (5.0%), where the percentages are of those energies' mean size. The film is taken to be this form of the crystal, though it may grow in another, or be amorphous.", "method": "Plane-wave PAW DFT in our DFT code. rev-vdW-DF2 made the structures and vibrations, from starts that learned potentials proposed, and r²SCAN+rVV10, optB88-vdW and RPBE are single points on those structures. optB88-vdW is close kin to rev-vdW-DF2, so their agreement shows little, and RPBE has no dispersion, so it binds large fragments too weakly. A star marks what is adsorbed. Each fragment is alone in its cell on a clean face, where a film that grows is crowded and rough. Energies are electronic, with no zero-point energy unless they say so. The slab is Ni72Si36, with its lowest 48 atoms held, in a cell of 1.57 nm² by 27.5 Å, with a dipole correction. Its k-mesh is 2×2 shifted for structures and 2×2 shifted for energies, which are extrapolated from a Gaussian smearing of 0.2 eV. Each energy had a search for lower electronic states. rev-vdW-DF2's also tested for a magnet, and the other methods have spin only where it found one. Wavenumbers are with the slab held still, so by the reduced mass the stretch of a bond to one of its atoms is too low, by up to about half where that atom is much the lighter. Reactants and products are each at their lowest found, and apart, from runs that aren't among those timed here. For a metal complex that any cycle doses, a whole silane, H2, O2, O3 and N2O, that is only among the forms in which it lands from the gas. Free molecules and solids were relaxed in rev-vdW-DF2 too, in cells and meshes of their own, and each method has one cutoff for them and the slab. Atoms count as bonded within 1.22 times the sum of their covalent radii plus 0.1 Å, and hollows of different stacking aren't told apart.", "search": "The learned potential PET-MAD began 36 scans and 80 guesses with the bonds half made, and refined the lowest. DFT tried 1 of the lowest paths, and a lower one may exist. Moves between sites and conformers are taken to be faster than the step. One calculator jumped between all these structures, which is the likely cause of any warning on its trajectory's energy.", "known_errors": ["Against 15 barriers of small molecules on Ru, Rh, Ir and NiAl, derived from measurements (three are those of functionals that match molecular beams, one of them RPBE), the mean absolute error was 0.41 eV (46% of the mean size) in rev-vdW-DF2, 0.50 (55%) in r²SCAN+rVV10, 0.35 (39%) in optB88-vdW and 0.16 (18%) in RPBE. On average rev-vdW-DF2 put the 7 from the gas 0.56 eV (77%) too low, the 5 splittings on the surface 0.29 eV (31%) too low and the 3 recombinations 0.28 eV (22%) too high. In rev-vdW-DF2, 29 differences between them of over 0.2 eV (0.87 on average) were 58% off, and 86% had the right sign. So rev-vdW-DF2 missed our pass mark (0.2 eV and 25%, with differences under 50% off and 85% right in sign). RPBE met it. Trends between faces are barely tested. No measured case had a halogen, a precursor or a large ligand, or was on Mo or a silicide.", "A random 162 steps were searched again on PET-MAD alone, about three times as hard and from another seed. In rev-vdW-DF2 its top was over 0.1 eV lower (about 14% of a typical barrier) in 24, and that much higher in 11. Only 10 of the lower ones were converged saddles that lead to the products, and those were at most 0.5 eV lower.", "As a test of the program alone, VASP made r²SCAN+rVV10 single points on the same structures for 1099 steps of smaller fragments without spin. Its barriers differed from our DFT code's by a mean 0.004 eV (0.6% of their mean size), and by at most 0.03."], "outcome": "On the lowest proposed path DFT couldn't converge this step's saddle, so the barrier is only an estimate, which may be too high or too low. The top is no stationary point: DFT relaxed it with its reacting coordinates held where PET-MAD's path was highest, and with springs on any other bond within the adsorbate that was about to part. Its distances from the slab were held too, as a first relaxation slid away from that point or was otherwise unsound. ", "reaction_energy_eV": {"rev-vdW-DF2": -1.2, "r²SCAN+rVV10": -1.31, "optB88-vdW": -1.16, "RPBE": -1.0, "range": "0.31 eV, 27% of their mean size (0.15 eV without RPBE)", "signs": "agree"}, "in_rev-vdW-DF2": {"apart": {"cyclo[C(CH2CH3)(SiCl3)CHCHCHCH]*": "C to 1 Ni (×4)", "(EtCp)*": "C to 1 Ni (×4)", "SiCl3*": "Si to 2 Ni; Cl to 1 Ni"}, "at_the_top": {"bonds_to_the_slab_Å": {"C13–Ni(s)": [2.11], "C15–Ni(s)": [2.09], "C17–Ni(s)": [2.12], "C19–Ni(s)": [2.07]}, "own_bonds_Å": {"C1–C5": 1.52, "C5–C8": 1.49, "Si9–Cl10": 2.07, "Si9–Cl11": 2.08, "Si9–Cl12": 2.07, "C8–C13": 1.44, "C13–C15": 1.44, "C15–C17": 1.48, "C8–C19": 1.44, "C17–C19": 1.43}, "bader_charge_e": -0.28, "bader_charges_e": {"C1": 0.02, "C5": 0.04, "C8": -0.02, "Si9": 2.04, "Cl10": -0.71, "Cl11": -0.71, "Cl12": -0.71, "C13": -0.14, "C15": -0.12, "C17": -0.11, "C19": -0.13}, "work_function_eV": {"clean": 4.96, "with_it": 5.03}, "d_band_centre_of_the_bonded_atoms_when_clean_eV": -1.34, "moment_of_the_cell_μB": 0.87, "largest_move_of_a_slab_atom_Å": 0.45, "wavenumbers_cm-1": "23i 12i 11i 6i 13 18 54 75 93 133 137 147 151 208 209 238 274 324 341 388 425 530 537 573 582 607 727 732 770 776 802 853 887 944 973 1000 1032 1043 1044 1172 1202 1227 1275 1286 1321 1355 1365 1382 1424 1438 1443 2818 2917 2928 2980 3014 3083 3088 3101 3107"}}, "notes": ["cyclo[C(CH2CH3)(SiCl3)CHCHCHCH]* is taken as it lands from the gas, with no full bond from its Si to the slab. A form with one may be much lower, and may be the one in which it lands on another face.", "Whatever has over nine atoms other than H is in a wider cell than the rest. Each energy is taken against its own cell's clean slab."], "run_times": ["a search for a fragment's poses with the learned potential PET-MAD (128 atoms): 1,245 s on 16 vCPUs (AMD EPYC).", "a search for a step's saddles with the learned potential PET-MAD (128 atoms): 6,045 s on 16 vCPUs (AMD EPYC).", "rev-vdW-DF2 search for a saddle and its ends in our DFT code, with the learned potential PET-MAD choosing the steps, 2 runs (128 atoms): 1,639 to 3,363 s each on 16 vCPUs (AMD EPYC, Intel Xeon).", "rev-vdW-DF2 relaxation of a slab in our DFT code (108 atoms): 70 s on 16 vCPUs (AMD EPYC).", "rev-vdW-DF2 single point on a slab in our DFT code, with a search for lower electronic states, 4 runs (108 to 128 atoms): 66 to 1,340 s each on 16 vCPUs (AMD EPYC, Intel Xeon).", "r²SCAN+rVV10 single point on a slab in our DFT code, with a search for lower electronic states, 3 runs (108 to 128 atoms): 386 to 2,422 s each on 16 vCPUs (AMD EPYC).", "optB88-vdW single point on a slab in our DFT code, with a search for lower electronic states, 3 runs (108 to 128 atoms): 70 to 473 s each on 16 vCPUs (AMD EPYC).", "RPBE single point on a slab in our DFT code, with a search for lower electronic states, 3 runs (108 to 128 atoms): 69 to 1,836 s each on 16 vCPUs (AMD EPYC, Intel Xeon).", "rev-vdW-DF2 relaxation of a held top in our DFT code, with the learned potential PET-MAD choosing the steps, 2 runs (128 atoms): 194 to 293 s each on 16 vCPUs (AMD EPYC, Intel Xeon).", "rev-vdW-DF2 force constants of an adsorbate by finite differences in our DFT code, 8 runs (128 atoms): 1,028 to 5,885 s each on 16 vCPUs (AMD EPYC, Intel Xeon)."]}